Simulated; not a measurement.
{"formula": "YScSn", "space_group": "P4/nmm", "property": "electric field gradients and quadrupole couplings", "method": {"name": "r²SCAN", "program": "dft", "known_error": "In our tests on 74 crystals, 83 quadrupole couplings of various elements lay typically 10% from the measured ones, and within 25% four times in five, though small ones can be far off."}, "notes": ["The gradients are for atoms at rest. Vzz is the tensor's principal value of largest size. A coupling is the size of eQVzz/h, for the isotope's tabulated quadrupole moment Q (Stone, IAEA, INDC(NDS)-0833, 2021).", "Spin–orbit coupling is left out, which can move the gradients at and beside Sn. In our tests it moved some heavy elements' by next to nothing, and Bi's in Bi₂Se₃ by over half."], "caution": "Some of these results are doubtful; see the notes after them.", "structure": {"origin_choice": 2, "cell": {"a": 4.417, "c": 8.152}, "sites": [["Y", "2c", 0.25, 0.25, 0.3453], ["Sc", "2a", 0.75, 0.25, 0], ["Sn", "2c", 0.25, 0.25, 0.7381]], "relaxed_in": "r²SCAN", "starting_structure": "a calculated one from the Open Quantum Materials Database"}, "values": {"sites": {"Y": {"Vzz_1e21_V_per_m2": -4.07, "asymmetry": 0.0}, "Sc": {"Vzz_1e21_V_per_m2": -1.96, "asymmetry": 0.0, "Vzz_axis": "along c", "isotope": "45Sc", "quadrupole_coupling_size_MHz": 10.4, "highest_NQR_line_MHz": 2.23}, "Sn": {"Vzz_1e21_V_per_m2": 2.49, "asymmetry": 0.0}}}, "ground_state": {"method": "r²SCAN", "program": "dft", "energy_above_hull_meV_per_atom": 12, "magnetic_order": "none"}, "notes_on_the_results": {"notes": ["At Y and Sn, a coarser mesh of k-points may change the gradient by up to a quarter, or by 0.04 × 10²¹ V/m² where it is small.", "The remaining notes are on the crystal's structure and ground state.", "The crystal lies 12 meV per atom above another structure of this formula, one built by analogy with a form of AcScSn, in space group I4/mmm."]}, "run_times": {"this_property": ["r²SCAN single point with electric field gradients (6 atoms, 2,366 k-points): 11 s on 16 vCPUs (AMD EPYC).", "r²SCAN single point with electric field gradients (6 atoms, 1,152 k-points): 23 s on 4 vCPUs (AMD EPYC).", "Together these used 4.5 vCPU-minutes."]}}